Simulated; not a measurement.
{"guest": "F", "face": "Al₃Ti(110)", "about": "F in place of Ti, from the face inwards. That bears on whether it gathers at the face of a growing film of Al3Ti, or is buried in it. The face was cut from the crystal with a = 3.83, c = 8.61 Å, with Al outermost.", "method": "Plane-wave PAW DFT in VASP 6.6.1, with its usual datasets at 450 eV. rev-vdW-DF2 made the structures, from the proposals of the learned potential PET-MAD. RPBE, BEEF-vdW and r²SCAN+rVV10 are single points on those, with all lengths scaled to each one's own lattice. The face is an ideal one, in a small cell with no other defect, and energies are electronic unless they say otherwise. The slab is Al42Ti12, 10.8 Å thick with its lowest 18 atoms held, in a cell of 0.70 nm² by 24.3 Å. Its k-mesh is 3×3 for structures and 4×4 shifted for energies, which are extrapolated from a Gaussian smearing of 0.2 eV, and have a dipole correction. The slab's runs have no spin, and each state was tested for a magnet from one start in rev-vdW-DF2. Against rev-vdW-DF2's, lengths are +1.0% in RPBE, +0.1% in BEEF-vdW, -0.4% in r²SCAN+rVV10. The guest is counted from HF less ½ H2, in the gas, and the atom that it replaces from solid Ti, which needn't be in equilibrium with this compound.", "search": "One Ti atom was replaced in each of 2 of its planes. At each site, PET-MAD relaxed 32 starts up to 1.5 Å off the site, and DFT the lowest one or two that stayed within 2.4 Å of it and left the other atoms on theirs. Any structure in which whole planes of the film had slid was set aside, even if lower, since these values are for the unfaulted film. The guest may be lower between the atoms, on top of the face, or where a neighbour has filled the site, none of which is sought here, and nor is any barrier.", "known_errors": ["Our check against measurements, mostly quoted ones, had only lone atoms in pure metals, with no halogen and only two on a lattice site. It added the interstitials' zero-point energies. For the deepest H's energy against the enthalpy of solution in the bulk, in 14 cases (H), rev-vdW-DF2 was off by a mean 0.11 eV (24% of their mean size), and by 21% in the changes between them, which met our mark. The first figure is 42% in RPBE, 52% in BEEF-vdW and 23% in r²SCAN+rVV10. For the face's state against the deepest, beside the enthalpy of segregation, in 15 cases (C, S, Si and H), rev-vdW-DF2 was off by a mean 0.29 eV (23% of their mean size), and by 56% in the changes between them, which missed our mark. The first figure is 25% in RPBE, 25% in BEEF-vdW and 30% in r²SCAN+rVV10. Those on a lattice site were off by 0.70 eV (50%) and 0.75 eV (79%), against measurements that we had marked beforehand as weak.", "In random samples, the differences between a case's states and tops moved by a mean 0.01 eV (1% of their mean size) and at most 0.10 eV, in 174 cases, with two more k-points each way in rev-vdW-DF2. Lone atoms' formation energies then moved by a mean 0.01 eV (1% of their mean size) and at most 0.14 eV, in 171 cases. The Bader charges' grid wasn't tested.", "Our DFT code, a second code with its own datasets, differed on the energies between states and tops by a mean 0.02 eV (1% of their mean size) and at most 0.14 eV, in 122 cases, and in r²SCAN+rVV10 by a mean 0.02 eV (1% of their mean size) and at most 0.15 eV, in 122 cases. It didn't repeat the formation energies.", "On lattice sites, a larger slab moved those differences in rev-vdW-DF2 by a mean 0.11 eV (13% of their mean size) and at most 0.53 eV, in 18 cases, and the formation energies by a mean 0.09 eV (5% of their mean size) and at most 0.59 eV, in 20 cases.", "Between the atoms, a larger slab moved those differences in rev-vdW-DF2 by a mean 0.08 eV (4% of their mean size) and at most 0.37 eV, in 9 cases, and the formation energies by a mean 0.05 eV (4% of their mean size) and at most 0.20 eV, in 9 cases.", "With three times the starts, on the same potential, 1 of 119 states and 1 of 15 tops were new or over 0.05 eV lower."], "sites": [{"site_under_the_outermost_atoms_Å": 1.3, "the_guest_lies": "beside or over the vacancy, rather than in it", "formation_energy_eV": {"rev-vdW-DF2": 0.85, "RPBE": 1.29, "BEEF-vdW": 1.02, "r²SCAN+rVV10": 1.18, "range": "0.44 eV, 41% of their mean size", "signs": "agree"}, "energy_over_that_at_4.0_Å_eV": {"rev-vdW-DF2": -0.68, "RPBE": -0.66, "BEEF-vdW": -0.79, "r²SCAN+rVV10": -0.68, "range": "0.13 eV, 19% of their mean size", "signs": "agree"}, "in_rev-vdW-DF2": {"move_off_the_site_Å": 2.16, "height_over_the_clean_face's_outermost_atoms_Å": 0.11, "nearest_neighbours_Å": {"Al": [1.86, 1.89]}, "bader_charge_e": -1.0, "largest_move_of_a_film_atom_Å": 0.51, "it_and_its_neighbours_Å": "F 0.00 0.00 0.11; Al 1.27 -0.05 -1.24; Al -1.09 1.54 0.19"}}, {"site_under_the_outermost_atoms_Å": 4.0, "the_guest_lies": "beside or over the vacancy, rather than in it", "formation_energy_eV": {"rev-vdW-DF2": 1.53, "RPBE": 1.95, "BEEF-vdW": 1.81, "r²SCAN+rVV10": 1.86, "range": "0.42 eV, 23% of their mean size", "signs": "agree"}, "in_rev-vdW-DF2": {"move_off_the_site_Å": 1.36, "height_over_the_clean_face's_outermost_atoms_Å": -3.4, "nearest_neighbours_Å": {"Al": [1.93, 1.93]}, "bader_charge_e": -1.04, "largest_move_of_a_film_atom_Å": 0.25, "it_and_its_neighbours_Å": "F 0.00 0.00 -3.40; Al 1.72 -0.20 -2.56; Al -0.81 -1.54 -2.56"}}], "doubts": ["Some of these results are doubtful; see the notes after them."], "notes_on_the_results": {"doubts": ["The state at 1.3 Å isn't the lowest that was found. A structure with the guest over 2.4 Å from the site lies 0.33 eV lower, in rev-vdW-DF2 on the structures' mesh, and such structures weren't sought for themselves."]}, "run_times": ["rev-vdW-DF2 single points on a crystal at several volumes in VASP, 2 runs (2 to 4 atoms): 539 to 546 s each on 16 vCPUs (AMD EPYC).", "RPBE single points on a crystal at several volumes in VASP, 2 runs (2 to 4 atoms): 60 to 63 s each on 16 vCPUs (AMD EPYC).", "BEEF-vdW single points on a crystal at several volumes in VASP, 2 runs (2 to 4 atoms): 542 to 553 s each on 16 vCPUs (AMD EPYC).", "r²SCAN+rVV10 single points on a crystal at several volumes in VASP, 2 runs (2 to 4 atoms): 160 to 242 s each on 16 vCPUs (AMD EPYC).", "a search with the learned potential PET-MAD, 3 runs (54 atoms): 29 to 61 s each on 16 vCPUs (AMD EPYC, Intel Xeon).", "rev-vdW-DF2 relaxation of a slab in VASP, with the learned potential PET-MAD choosing the steps, 6 runs (54 atoms): 330 to 854 s each on 16 vCPUs (AMD EPYC, Intel Xeon).", "rev-vdW-DF2 single point on a slab in VASP, with Bader's charges by critic2, 3 runs (54 atoms): 465 to 1,061 s each on 16 vCPUs (AMD EPYC, Intel Xeon).", "RPBE, BEEF-vdW and r²SCAN+rVV10 single points on a slab in VASP, 3 runs (54 atoms): 1,355 to 6,677 s each on 16 vCPUs (AMD EPYC, Intel Xeon).", "rev-vdW-DF2 test for spin in VASP, 3 runs (54 atoms): 953 to 1,250 s each on 16 vCPUs (AMD EPYC).", "rev-vdW-DF2 relaxation of a molecule, and its single points in four functionals, in VASP, 2 runs (2 atoms): 132 to 278 s each on 16 vCPUs (AMD EPYC, Intel Xeon)."]}